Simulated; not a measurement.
{"material": "amorphous Sc₀.₇Hf₀.₃O₁.₆₅ on monolayer WS₂", "family": "amorphous insulators on monolayer channels", "design": {"channel": "WS2", "host": "Sc", "guest": "Hf", "share": 0.3, "nitrogen": 0}, "what": "one periodic stack of amorphous Sc₀.₇Hf₀.₃O₁.₆₅ and monolayer WS₂, with two interfaces", "formula": "Hf13Sc30W12H8O75S24", "method": "A stack is periodic, with one perfect trigonal prismatic sheet of 12 formula units between the two faces of a film of the insulator. The film was melted and quenched alone by the learned potential PET-MAD, with every mass set to 25 u, and four hydrogens on each face, which extra anions balance (two H₂O in an oxide). Restraints kept it within 21 Å, the anions apart, and each hydrogen on an anion near its face. That potential, with D3's dispersion, laid the sheet on the film and set the stack's height. Then r²SCAN+rVV10 relaxed its atoms for up to about eight steps at Γ, and r²SCAN at one other k-point lined up the sheet and the film's middle by the potentials at their atoms. The insulator's edges are medians over 6 cells of the glass alone, which PET-MAD quenched and r²SCAN relaxed. They are from PBE0 with 1/ε∞ of exact exchange, in one snapshot of PET-MAD's zero-point and 300 K vibrations. The sheet is cut from the 2H crystal, as r²SCAN+rVV10 relaxes that. Its edges are the free sheet's in HSE06, each moved as spin–orbit coupling moves r²SCAN's. The code is our DFT code, but for the crystal, the spin–orbit shifts and the glass's ε∞, which are VASP's.", "check_against_measurements": {"summary": "This method failed its check, against 20 barriers for holes by photoemission on MoS₂ and WS₂ of one or more layers. A change of insulator was 1.31 eV off (root mean square), where 0.5 was allowed and predicting no change gives 1.28. The values were 1.0 eV off, and the worst, one each of TiO₂ and ZnO, 2.5 eV. Three changes of channel on silica were 0.95 eV off, against 0.57. Six conduction edges by internal photoemission were from 0.4 eV too low to 1.4 eV too high. These figures are from before hydrogen was tethered to the anions in the melt. The channel's gap, which the barrier for electrons subtracts, is unchecked, as are the density, the permittivity and the bonds.", "properties": {}}, "caveats": ["The barriers rest on the dipoles of the film's faces, which the potential and the assumed amount of hydrogen set, and the standard errors leave that out. The potential feels no long-range field, and nothing keeps a film unpolarised. So a stack's barriers are for the film's middle, between faces whose own can differ by 2 eV. An insulator that is grown on a sheet may meet it quite differently, and its screening of the sheet's gap isn't included.", "A stack has a gap if r²SCAN gives it over 0.3 eV at its one k-point. The others are averaged in, and the mean is unsound if they are the majority.", "By our own rule, a cell is partly crystallised if its cations' strongest Bragg peak is over half a perfect crystal's. Glassy ones have 0.15 to 0.4 of it, and some lie between.", "The hybrid's gaps of these glasses can miss those of real films by about 2 eV either way. Silica's is 9.9 eV against a measured 8.9 (Afanas'ev and Stesmans, 2000).", "The quick quench leaves defects in some films, such as molecules of water, or silicon with under four anions."], "this_stack": {"electron_barrier_ev": 2.787, "hole_barrier_ev": 1.093, "r2scan_gap_at_one_k_point_ev": 2.266}, "mean_of_all_stacks": {"electron_barrier_ev": 2.224, "hole_barrier_ev": 1.654, "percent_with_a_gap": 100.0}, "partly_crystallised": false, "strongest_bragg_peak_of_the_cations": 0.361, "closest_pair_across_without_hydrogen": {"atoms": "S–O", "angstrom": 2.94}, "hydrogens_on_no_anion": 0, "oxygens_with_two_or_more_hydrogens": 0, "quench_ps": 14.4, "structure_from_learned_potential": {"lattice_angstrom": [[10.97, 0.0, 0.0], [-5.485, 9.5, 0.0], [0.0, 0.0, 24.687]], "sites_fractional": [["W", 0.1488, 0.6845, 0.0585], ["S", 0.8166, 0.3508, 0.9946], ["S", 0.8144, 0.3504, 0.1212], ["W", 0.3158, 0.0173, 0.0579], ["S", 0.9831, 0.6837, 0.9945], ["S", 0.982, 0.6845, 0.121], ["W", 0.1493, 0.1843, 0.0581], ["S", 0.8161, 0.8506, 0.9939], ["S", 0.8149, 0.8518, 0.1184], ["W", 0.316, 0.5177, 0.0581], ["S", 0.9844, 0.1861, 0.9945], ["S", 0.9819, 0.1832, 0.1213], ["W", 0.4825, 0.851, 0.0572], ["S", 0.1473, 0.5171, 0.9967], ["S", 0.1496, 0.5179, 0.1218], ["W", 0.4825, 0.3505, 0.0577], ["S", 0.1497, 0.0179, 0.9945], ["S", 0.1481, 0.0165, 0.1212], ["W", 0.6478, 0.6833, 0.0569], ["S", 0.3157, 0.3514, 0.9949], ["S", 0.3167, 0.3518, 0.1213], ["W", 0.8162, 0.0194, 0.0568], ["S", 0.4811, 0.683, 0.994], ["S", 0.4831, 0.6858, 0.1202], ["W", 0.6487, 0.1838, 0.0574], ["S", 0.3143, 0.8496, 0.9947], ["S", 0.3165, 0.851, 0.1212], ["W", 0.8158, 0.5173, 0.0577], ["S", 0.4818, 0.1837, 0.9942], ["S", 0.4828, 0.1842, 0.121], ["W", 0.9833, 0.8506, 0.0572], ["S", 0.6488, 0.5168, 0.9941], ["S", 0.6497, 0.5186, 0.1206], ["W", 0.9815, 0.3498, 0.0587], ["S", 0.649, 0.0176, 0.9937], ["S", 0.6494, 0.0176, 0.1204], ["O", 0.3683, 0.4181, 0.3186], ["O", 0.4853, 0.5915, 0.7499], ["O", 0.0376, 0.0795, 0.7109], ["Hf", 0.1969, 0.6741, 0.7272], ["Sc", 0.4173, 0.1013, 0.6068], ["Sc", 0.3324, 0.8869, 0.4593], ["Sc", 0.5666, 0.8264, 0.3872], ["O", 0.3764, 0.5556, 0.5424], ["Sc", 0.0227, 0.6377, 0.5007], ["Sc", 0.5435, 0.7918, 0.7515], ["O", 0.9443, 0.9748, 0.5777], ["O", 0.5974, 0.7406, 0.3176], ["Sc", 0.3603, 0.2416, 0.797], ["Sc", 0.8106, 0.287, 0.5287], ["O", 0.7239, 0.568, 0.6432], ["Sc", 0.4588, 0.6938, 0.6077], ["O", 0.3874, 0.8468, 0.749], ["O", 0.4803, 0.8204, 0.4586], ["O", 0.8475, 0.354, 0.607], ["O", 0.1935, 0.6532, 0.4515], ["Hf", 0.3309, 0.5, 0.8226], ["O", 0.9418, 0.4227, 0.4717], ["Sc", 0.1274, 0.2868, 0.7423], ["Sc", 0.6435, 0.9864, 0.6071], ["O", 0.6691, 0.1471, 0.7547], ["O", 0.8712, 0.6362, 0.4334], ["O", 0.9899, 0.2365, 0.3994], ["Hf", 0.4666, 0.0607, 0.73], ["O", 0.8768, 0.748, 0.3331], ["O", 0.7817, 0.903, 0.4132], ["Sc", 0.0317, 0.1505, 0.6297], ["O", 0.4937, 0.2134, 0.3352], ["O", 0.1473, 0.452, 0.3234], ["Sc", 0.8005, 0.2445, 0.6874], ["O", 0.8162, 0.7698, 0.5025], ["O", 0.2709, 0.2282, 0.5073], ["Sc", 0.7969, 0.9397, 0.5128], ["O", 0.0209, 0.3205, 0.6836], ["O", 0.0506, 0.6229, 0.6626], ["Sc", 0.3593, 0.6073, 0.4689], ["Hf", 0.4622, 0.2311, 0.4866], ["Sc", 0.8584, 0.7495, 0.5896], ["O", 0.1943, 0.5163, 0.7686], ["O", 0.2899, 0.9562, 0.6651], ["Hf", 0.3407, 0.3653, 0.5776], ["Sc", 0.1537, 0.2163, 0.4365], ["Sc", 0.2181, 0.7746, 0.6083], ["O", 0.831, 0.3611, 0.3668], ["O", 0.3149, 0.3222, 0.7239], ["O", 0.5187, 0.2077, 0.8346], ["O", 0.8451, 0.4205, 0.7292], ["O", 0.5176, 0.5845, 0.2308], ["Hf", 0.5157, 0.4506, 0.6969], ["O", 0.6029, 0.8336, 0.6746], ["Sc", 0.8848, 0.6179, 0.7042], ["Sc", 0.6937, 0.3578, 0.7847], ["O", 0.6248, 0.376, 0.4292], ["Hf", 0.8507, 0.5542, 0.3627], ["O", 0.3403, 0.2315, 0.4113], ["O", 0.532, 0.4216, 0.5293], ["O", 0.071, 0.0289, 0.3713], ["O", 0.531, 0.5756, 0.4256], ["O", 0.2712, 0.5345, 0.8929], ["Sc", 0.2332, 0.7757, 0.3235], ["Sc", 0.6541, 0.627, 0.8094], ["O", 0.1939, 0.934, 0.2903], ["O", 0.0642, 0.8136, 0.5735], ["O", 0.1288, 0.6073, 0.5593], ["O", 0.7408, 0.8321, 0.7703], ["Sc", 0.1281, 0.9452, 0.7122], ["O", 0.8221, 0.0773, 0.6544], ["O", 0.1172, 0.8617, 0.47], ["O", 0.7645, 0.5294, 0.8437], ["Hf", 0.4875, 0.413, 0.3735], ["O", 0.28, 0.6484, 0.6563], ["O", 0.9145, 0.0341, 0.2872], ["Sc", 0.8192, 0.9141, 0.6989], ["Hf", 0.1281, 0.0068, 0.5361], ["O", 0.5137, 0.101, 0.4445], ["O", 0.199, 0.2863, 0.8182], ["O", 0.478, 0.3069, 0.6269], ["Hf", 0.0674, 0.4578, 0.4035], ["Hf", 0.6924, 0.6645, 0.2788], ["O", 0.3084, 0.9229, 0.3824], ["O", 0.5774, 0.1145, 0.6549], ["O", 0.3361, 0.0353, 0.5283], ["O", 0.2857, 0.0478, 0.7648], ["O", 0.9218, 0.8163, 0.6727], ["O", 0.6043, 0.232, 0.5437], ["O", 0.4783, 0.4426, 0.8319], ["Sc", 0.3658, 0.5925, 0.2965], ["Sc", 0.2871, 0.0727, 0.3515], ["Sc", 0.6787, 0.4123, 0.5917], ["Sc", 0.0737, 0.4665, 0.6205], ["O", 0.0527, 0.6188, 0.3535], ["Hf", 0.6317, 0.2009, 0.3806], ["Hf", 0.8698, 0.0635, 0.3599], ["O", 0.508, 0.713, 0.8381], ["O", 0.8658, 0.7784, 0.2301], ["O", 0.6555, 0.8202, 0.5718], ["Sc", 0.6871, 0.5695, 0.4799], ["O", 0.2211, 0.4246, 0.4345], ["O", 0.8199, 0.5548, 0.5401], ["O", 0.0113, 0.0391, 0.4775], ["O", 0.7688, 0.0959, 0.5387], ["O", 0.6641, 0.497, 0.3211], ["O", 0.2933, 0.7107, 0.2539], ["O", 0.2145, 0.1345, 0.6048], ["O", 0.6965, 0.5421, 0.7477], ["O", 0.1396, 0.3318, 0.5884], ["O", 0.4277, 0.8726, 0.5884], ["O", 0.5201, 0.2778, 0.7362], ["Sc", 0.9523, 0.8576, 0.4286], ["O", 0.07, 0.7546, 0.7486], ["O", 0.4362, 0.5133, 0.6372], ["Sc", 0.0062, 0.9195, 0.2903], ["O", 0.6725, 0.0431, 0.3603], ["O", 0.3678, 0.7155, 0.3557], ["H", 0.2831, 0.7284, 0.2165], ["H", 0.155, 0.3684, 0.321], ["H", 0.8566, 0.8115, 0.1945], ["H", 0.4803, 0.5046, 0.2068], ["H", 0.5177, 0.1825, 0.8719], ["H", 0.1884, 0.4593, 0.9093], ["H", 0.7607, 0.5115, 0.8821], ["H", 0.5035, 0.7533, 0.8721]]}, "structure_after_r2scan": {"lattice_angstrom": [[10.97, 0.0, 0.0], [-5.485, 9.5, 0.0], [0.0, 0.0, 24.687]], "sites_fractional": [["W", 0.1349, 0.7301, 0.0511], ["S", 0.8018, 0.3958, 0.9875], ["S", 0.8009, 0.3966, 0.1147], ["W", 0.3015, 0.063, 0.0513], ["S", 0.9688, 0.73, 0.9871], ["S", 0.9684, 0.7293, 0.1143], ["W", 0.1351, 0.2297, 0.0514], ["S", 0.8014, 0.8965, 0.9874], ["S", 0.8013, 0.8968, 0.1139], ["W", 0.3018, 0.5629, 0.0513], ["S", 0.969, 0.2305, 0.9877], ["S", 0.968, 0.2293, 0.115], ["W", 0.4682, 0.8961, 0.0511], ["S", 0.1342, 0.5628, 0.9886], ["S", 0.1351, 0.5635, 0.115], ["W", 0.4682, 0.3962, 0.0511], ["S", 0.1352, 0.0635, 0.9876], ["S", 0.1345, 0.0623, 0.1149], ["W", 0.6344, 0.7295, 0.0509], ["S", 0.3016, 0.3962, 0.9878], ["S", 0.302, 0.3964, 0.115], ["W", 0.8016, 0.0638, 0.0509], ["S", 0.4673, 0.7288, 0.9874], ["S", 0.4684, 0.7298, 0.1148], ["W", 0.6345, 0.2295, 0.0511], ["S", 0.3016, 0.8965, 0.9875], ["S", 0.3018, 0.8963, 0.1148], ["W", 0.8021, 0.5633, 0.0506], ["S", 0.4678, 0.2295, 0.9874], ["S", 0.4682, 0.2298, 0.1148], ["W", 0.9684, 0.8961, 0.0509], ["S", 0.6346, 0.563, 0.9872], ["S", 0.6362, 0.5634, 0.1141], ["W", 0.9679, 0.3961, 0.0516], ["S", 0.6346, 0.063, 0.9873], ["S", 0.6348, 0.063, 0.1146], ["O", 0.3689, 0.4, 0.3215], ["O", 0.4906, 0.5791, 0.7536], ["O", 0.0433, 0.0665, 0.713], ["Hf", 0.2035, 0.6622, 0.729], ["Sc", 0.4222, 0.0889, 0.609], ["Sc", 0.3382, 0.8734, 0.4618], ["Sc", 0.5729, 0.8156, 0.3886], ["O", 0.3844, 0.5431, 0.545], ["Sc", 0.0275, 0.6245, 0.503], ["Sc", 0.5515, 0.781, 0.7546], ["O", 0.95, 0.9614, 0.5799], ["O", 0.6017, 0.7259, 0.3192], ["Sc", 0.3645, 0.2283, 0.8004], ["Sc", 0.8137, 0.2736, 0.5305], ["O", 0.7304, 0.5556, 0.6447], ["Sc", 0.4663, 0.681, 0.6109], ["O", 0.3934, 0.8332, 0.7515], ["O", 0.4855, 0.8067, 0.4598], ["O", 0.8521, 0.3398, 0.6089], ["O", 0.1994, 0.6408, 0.4534], ["Hf", 0.337, 0.4899, 0.823], ["O", 0.9457, 0.4102, 0.4734], ["Sc", 0.1315, 0.2721, 0.7449], ["Sc", 0.6485, 0.9734, 0.6093], ["O", 0.6724, 0.1313, 0.757], ["O", 0.8733, 0.6239, 0.4327], ["O", 0.9947, 0.2238, 0.4026], ["Hf", 0.4711, 0.0472, 0.732], ["O", 0.8834, 0.7305, 0.328], ["O", 0.7875, 0.8879, 0.4139], ["Sc", 0.0372, 0.1371, 0.6318], ["O", 0.4981, 0.1999, 0.338], ["O", 0.1498, 0.4362, 0.3256], ["Sc", 0.8048, 0.2298, 0.689], ["O", 0.8209, 0.7555, 0.5044], ["O", 0.276, 0.2142, 0.5102], ["Sc", 0.8043, 0.9278, 0.5157], ["O", 0.0257, 0.3057, 0.6857], ["O", 0.0561, 0.6097, 0.6646], ["Sc", 0.366, 0.5939, 0.4712], ["Hf", 0.4672, 0.2169, 0.4889], ["Sc", 0.8632, 0.735, 0.5916], ["O", 0.2, 0.5023, 0.769], ["O", 0.2951, 0.9413, 0.6673], ["Hf", 0.3475, 0.3542, 0.5801], ["Sc", 0.1599, 0.2053, 0.4398], ["Sc", 0.2233, 0.7605, 0.6103], ["O", 0.834, 0.3488, 0.3682], ["O", 0.3211, 0.311, 0.728], ["O", 0.5238, 0.1932, 0.8366], ["O", 0.8484, 0.4061, 0.7307], ["O", 0.5155, 0.568, 0.2324], ["Hf", 0.521, 0.4363, 0.6996], ["O", 0.608, 0.8195, 0.6774], ["Sc", 0.8906, 0.6052, 0.7064], ["Sc", 0.6986, 0.3437, 0.7867], ["O", 0.6274, 0.3601, 0.432], ["Hf", 0.8571, 0.5425, 0.3622], ["O", 0.3431, 0.2157, 0.4138], ["O", 0.5378, 0.4073, 0.5318], ["O", 0.072, 0.0125, 0.3723], ["O", 0.5352, 0.5594, 0.4276], ["O", 0.2686, 0.545, 0.8883], ["Sc", 0.2386, 0.763, 0.3255], ["Sc", 0.6605, 0.6137, 0.8125], ["O", 0.1966, 0.9203, 0.2921], ["O", 0.0684, 0.7982, 0.5751], ["O", 0.1335, 0.5927, 0.5611], ["O", 0.7481, 0.8185, 0.7725], ["Sc", 0.134, 0.933, 0.7138], ["O", 0.827, 0.0632, 0.6565], ["O", 0.1217, 0.8479, 0.4721], ["O", 0.7703, 0.5132, 0.846], ["Hf", 0.4919, 0.3968, 0.375], ["O", 0.2853, 0.6358, 0.6579], ["O", 0.92, 0.027, 0.289], ["Sc", 0.8255, 0.9011, 0.7011], ["Hf", 0.1336, 0.9929, 0.5388], ["O", 0.5201, 0.0871, 0.4473], ["O", 0.2046, 0.2758, 0.8214], ["O", 0.4841, 0.2942, 0.6299], ["Hf", 0.0733, 0.4462, 0.4062], ["Hf", 0.6952, 0.6522, 0.2796], ["O", 0.3143, 0.9102, 0.3844], ["O", 0.5831, 0.1024, 0.6572], ["O", 0.341, 0.0204, 0.5308], ["O", 0.2906, 0.0357, 0.7668], ["O", 0.9277, 0.803, 0.6744], ["O", 0.6077, 0.2167, 0.5466], ["O", 0.4831, 0.4303, 0.835], ["Sc", 0.3669, 0.5746, 0.2986], ["Sc", 0.2896, 0.0581, 0.3536], ["Sc", 0.684, 0.3985, 0.5938], ["Sc", 0.0792, 0.4529, 0.6229], ["O", 0.0594, 0.6067, 0.3557], ["Hf", 0.6366, 0.1881, 0.3832], ["Hf", 0.8765, 0.0524, 0.3624], ["O", 0.5196, 0.7002, 0.8413], ["O", 0.8568, 0.7825, 0.2274], ["O", 0.6638, 0.8079, 0.5749], ["Sc", 0.6912, 0.5545, 0.4811], ["O", 0.2265, 0.4123, 0.4372], ["O", 0.8241, 0.5382, 0.5409], ["O", 0.0167, 0.0256, 0.4798], ["O", 0.7741, 0.0831, 0.5411], ["O", 0.6667, 0.4842, 0.3224], ["O", 0.2933, 0.6907, 0.2556], ["O", 0.22, 0.1196, 0.6081], ["O", 0.7014, 0.5289, 0.75], ["O", 0.1456, 0.3185, 0.5907], ["O", 0.4335, 0.8583, 0.5908], ["O", 0.5246, 0.2641, 0.7387], ["Sc", 0.9576, 0.845, 0.4312], ["O", 0.0761, 0.7415, 0.7504], ["O", 0.4394, 0.4991, 0.6407], ["Sc", 0.01, 0.9106, 0.2903], ["O", 0.6783, 0.0307, 0.3632], ["O", 0.3725, 0.7014, 0.3569], ["H", 0.2566, 0.6822, 0.2196], ["H", 0.1541, 0.3506, 0.3229], ["H", 0.8394, 0.8361, 0.2004], ["H", 0.4762, 0.4837, 0.2108], ["H", 0.5231, 0.1574, 0.8722], ["H", 0.1682, 0.5006, 0.8922], ["H", 0.7587, 0.4886, 0.8839], ["H", 0.5095, 0.7404, 0.8745]]}, "definitions": "The barrier for holes is the channel's valence edge less the insulator's, and that for electrons is the insulator's conduction edge less the channel's. By our own rule, the glass's valence edge passes over one filled level for every 20 anions, which in oxides usually puts it 0.2 to 0.7 eV under the highest, and with nitrogen can put it further. Its conduction edge passes over up to as many empty levels that are spread over fewer than ten atoms.", "run_times": ["r²SCAN and HSE06 on the channel in our DFT code, 2 runs (3 to 12 atoms): 22 to 28 s each on 16 vCPUs (AMD EPYC, Intel Xeon).", "melt, quench and vibrations of the glass with PET-MAD, 6 runs (106 atoms): 2,144 to 2,496 s each on 4 vCPUs (AMD EPYC).", "r²SCAN relaxation of the glass in our DFT code, 6 runs (106 atoms): 123 to 432 s each on 16 vCPUs (AMD EPYC).", "levels of the glass in our DFT code, once with HSE06 and twice with dielectric-dependent PBE0, 6 runs (106 atoms): 331 to 593 s each on 16 vCPUs (AMD EPYC).", "melt and quench of the film with PET-MAD, 16 runs (126 atoms): 1,085 to 2,797 s each on 4 vCPUs (AMD EPYC, Intel Xeon).", "relaxation of the sheet on the film with PET-MAD and D3, 16 runs (162 atoms): 327 to 798 s each on 4 vCPUs (AMD EPYC, Intel Xeon).", "r²SCAN+rVV10 relaxation of the stack in our DFT code, 16 runs (162 atoms): 75 to 151 s each on 16 vCPUs (AMD EPYC, Intel Xeon)."]}